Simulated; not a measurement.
{"formula": "IrSe2F", "space_group": "P3m1", "property": "band gap", "method": {"name": "HSE06, without phonons or spin–orbit coupling, but for the values that name the coupling", "program": "dft", "known_error": "We have no test on such crystals, and in our tests on nine compounds of Pd, Pt or Ir without moments, none an oxide, fluoride or chloride, HSE06 missed the measured gap by 0.3 eV on average, either way."}, "notes": ["In our tests on eight semiconductors of Ru or Ir, HSE06's gaps were 0.3 eV wider than measured on average, and r²SCAN's were the nearer in six.", "HSE06's band edges were sought on its k-mesh, at points where the ground state's bands lie at or near their edges, and where its own levels pointed to a narrower gap. So a place that symmetry doesn't fix is usually taken from those bands, and is only rough.", "The change that spin–orbit coupling makes to the gap is from HSE06 made self-consistent with it.", "Coordinates of k are in the reciprocal axes of the conventional cell."], "structure": {"cell": {"a": 3.787, "c": 6.425}, "sites": [["Ir", "1a", 0, 0, 0], ["Se", "1b", "1/3", "2/3", 0.1526], ["Se", "1c", "2/3", "1/3", 0.791], ["F", "1b", "1/3", "2/3", 0.4328]], "relaxed_in": "r²SCAN+rVV10", "starting_structure": "a calculated one from the Alexandria database"}, "values": {"band_gap_eV": 1.93, "gap_type": "indirect", "valence_top_at": "near k = (0.08, 0.08, 0)", "conduction_bottom_at": "H", "least_direct_gap_eV": 2.45, "least_direct_gap_at": "A", "band_gap_with_spin_orbit_eV": 1.62, "least_direct_gap_with_spin_orbit_eV": 2.2}, "ground_state": {"method": "r²SCAN+rVV10", "program": "dft", "energy_above_hull_meV_per_atom": 139, "band_gap_eV": 1.31, "band_gap_with_spin_orbit_eV": 1.04, "magnetic_order": "none"}, "run_times": {"this_property": ["HSE06 single point with band energies, 2 runs (4 atoms): 10 s (75 k-points, bands at 4 k-points) and 24 s (240 k-points, bands at 6 k-points) on 16 vCPUs (AMD EPYC).", "HSE06+SOC single point with band energies (4 atoms, 75 k-points, bands at 4 k-points): 69 s on 16 vCPUs (AMD EPYC).", "Together these used 27 vCPU-minutes."]}}